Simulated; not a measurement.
{"formula": "CuGa5S8", "space_group": "C2", "property": "electric field gradients and quadrupole couplings", "method": {"name": "r²SCAN", "program": "dft", "known_error": "In our tests on 74 crystals, 83 quadrupole couplings of various elements lay typically 10% from the measured ones, and within 25% four times in five, though small ones can be far off."}, "notes": ["The gradients are for atoms at rest. Vzz is the tensor's principal value of largest size. A coupling is the size of eQVzz/h, for the isotope's tabulated quadrupole moment Q (Stone, IAEA, INDC(NDS)-0833, 2021). A site's number counts its element's sites in the structure's order.", "The remaining notes are on the crystal's structure and ground state.", "r²SCAN puts Cu's and Ag's filled d levels too high, so such a compound's gap is typically 0.6 to 1.1 eV too narrow, and can close."], "structure": {"cell": {"a": 7.456, "b": 10.42, "c": 7.452, "beta": 90.22}, "sites": [["Cu", "2a", 0, 0, 0], ["Ga", "2a", 0, 0.5124, 0], ["Ga", "2b", 0, 0.5002, 0.5], ["Ga", "2b", 0, 0.9876, 0.5], ["Ga", "4c", 0.2368, 0.7505, 0.2433], ["S", "4c", 0.0011, 0.3717, 0.2482], ["S", "4c", 0.012, 0.8708, 0.7521], ["S", "4c", 0.2472, 0.1271, 0.4948], ["S", "4c", 0.2471, 0.1297, 0.006]], "relaxed_in": "r²SCAN", "starting_structure": "a guess, made by putting other elements into another crystal's structure, and relaxing or resizing it with learned potentials"}, "values": {"sites": {"Cu": {"Vzz_1e21_V_per_m2": 0.81, "asymmetry": 0.7, "Vzz_axis": "along b", "isotope": "63Cu", "quadrupole_coupling_size_MHz": 4.32, "highest_NQR_line_MHz": 2.33}, "Ga1": {"Vzz_1e21_V_per_m2": -5.86, "asymmetry": 0.72, "isotope": "69Ga", "quadrupole_coupling_size_MHz": 24.2, "highest_NQR_line_MHz": 13.1}, "Ga2": {"Vzz_1e21_V_per_m2": 1.11, "asymmetry": 0.46, "isotope": "69Ga", "quadrupole_coupling_size_MHz": 4.6, "highest_NQR_line_MHz": 2.38}, "Ga3": {"Vzz_1e21_V_per_m2": -5.86, "asymmetry": 0.67, "isotope": "69Ga", "quadrupole_coupling_size_MHz": 24.2, "highest_NQR_line_MHz": 13.0}, "Ga4": {"Vzz_1e21_V_per_m2": -5.4, "asymmetry": 0.63, "isotope": "69Ga", "quadrupole_coupling_size_MHz": 22.3, "highest_NQR_line_MHz": 11.9}, "S1": {"Vzz_1e21_V_per_m2": -10.7, "asymmetry": 0.17, "isotope": "33S", "quadrupole_coupling_size_MHz": 18.0, "highest_NQR_line_MHz": 9.05}, "S2": {"Vzz_1e21_V_per_m2": -11.1, "asymmetry": 0.61, "isotope": "33S", "quadrupole_coupling_size_MHz": 18.6, "highest_NQR_line_MHz": 9.87}, "S3": {"Vzz_1e21_V_per_m2": -10.7, "asymmetry": 0.21, "isotope": "33S", "quadrupole_coupling_size_MHz": 18.0, "highest_NQR_line_MHz": 9.06}, "S4": {"Vzz_1e21_V_per_m2": -11.9, "asymmetry": 0.55, "isotope": "33S", "quadrupole_coupling_size_MHz": 20.0, "highest_NQR_line_MHz": 10.5}}}, "ground_state": {"method": "r²SCAN", "program": "dft", "energy_above_hull_meV_per_atom": 0, "magnetic_order": "none"}, "notes_on_the_results": {"notes": ["By Löwdin's projections, Cu's d orbitals hold 9.80 electrons, and dxy + dx²−y² − (dxz + dyz)/2 − dz² is +0.01, with z along the axis of Vzz. These counts move charge from anions to cations, so they compare only between sites with like neighbours, and to about 0.03 electron. A positive imbalance makes Vzz more positive, but uneven p orbitals, which aren't counted, often outweigh it."]}, "run_times": {"this_property": ["r²SCAN single point with electric field gradients (14 atoms, 128 k-points): 37 s on 4 vCPUs (AMD EPYC).", "r²SCAN single point (14 atoms, 128 k-points): 55 s on 4 vCPUs (AMD EPYC).", "Together these used 6.1 vCPU-minutes."]}}